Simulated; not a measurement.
{"formula": "Cs3RbK4I8", "space_group": "R-3m", "property": "electric field gradients and quadrupole couplings", "method": {"name": "r²SCAN+rVV10", "program": "dft", "known_error": "In our tests on 74 crystals, 83 quadrupole couplings of various elements lay typically 10% from the measured ones, and within 25% four times in five, though small ones can be far off."}, "notes": ["The gradients are for atoms at rest. Vzz is the tensor's principal value of largest size. A coupling is the size of eQVzz/h, for the isotope's tabulated quadrupole moment Q (Stone, IAEA, INDC(NDS)-0833, 2021). A site's number counts its element's sites in the structure's order.", "Spin–orbit coupling is left out, which can move the gradients at and beside I. In our tests it moved some heavy elements' by next to nothing, and Bi's in Bi₂Se₃ by over half.", "The remaining notes are on the crystal's structure and ground state.", "The gap of a halide in r²SCAN+rVV10 is typically 25 to 35% too narrow, by our tests.", "With spin–orbit coupling a gap in r²SCAN+rVV10 is usually too narrow, so it needn't be nearer the real one than the gap without."], "values": {"sites": {"Cs": {"Vzz_1e21_V_per_m2": -2.49, "asymmetry": 0.45, "isotope": "133Cs", "quadrupole_coupling_size_MHz": 0.206, "highest_NQR_line_MHz": 0.043}, "Rb": {"Vzz_1e21_V_per_m2": -1.33, "asymmetry": 0.0, "isotope": "87Rb", "quadrupole_coupling_size_MHz": 4.31, "highest_NQR_line_MHz": 2.15}, "K1": {"Vzz_1e21_V_per_m2": 0.38, "asymmetry": 0.0, "isotope": "39K", "quadrupole_coupling_size_MHz": 0.559, "highest_NQR_line_MHz": 0.279}, "K2": {"Vzz_1e21_V_per_m2": 0.33, "asymmetry": 0.61, "isotope": "39K", "quadrupole_coupling_size_MHz": 0.486, "highest_NQR_line_MHz": 0.258}, "I1": {"Vzz_1e21_V_per_m2": -0.41, "asymmetry": 0.0, "Vzz_axis": "along c", "isotope": "127I", "quadrupole_coupling_size_MHz": 6.88, "highest_NQR_line_MHz": 2.06}, "I2": {"Vzz_1e21_V_per_m2": 2.23, "asymmetry": 0.18, "Vzz_axis": "along its bonds to K and Rb", "isotope": "127I", "quadrupole_coupling_size_MHz": 37.0, "highest_NQR_line_MHz": 11.0}}}, "structure": {"cell": {"a": 10.264, "c": 25.515}, "sites": [["Cs", "9d", 0.5, 0, 0.5], ["Rb", "3b", 0, 0, 0.5], ["K", "3a", 0, 0, 0], ["K", "9e", 0.5, 0, 0], ["I", "6c", 0, 0, 0.259], ["I", "18h", 0.1634, 0.8366, 0.5905]], "relaxed_in": "r²SCAN+rVV10", "starting_structure": "a calculated one from the Alexandria database"}, "ground_state": {"method": "r²SCAN+rVV10", "program": "dft", "energy_above_hull_meV_per_atom": 23, "magnetic_order": "none"}, "notes_on_the_results": {"notes": ["By Löwdin's projections, I1's p orbital along the axis of Vzz holds 1.85 electrons, and the two across it 1.86 each on average; I2's p orbital along the axis of Vzz holds 1.89 electrons, and the two across it 1.86 each on average. These counts move charge from anions to cations, so they compare only between sites with like neighbours, and to about 0.03 electron. In our tests an imbalance of under 0.2 electron followed the gradient poorly."]}, "run_times": {"this_property": ["r²SCAN+rVV10 single point with electric field gradients (16 atoms, 4×4×4 k-mesh): 16 s on 16 vCPUs (Intel Xeon).", "r²SCAN+rVV10 single point (16 atoms, 4×4×4 k-mesh): 36 s on 16 vCPUs (Intel Xeon).", "Together these used 14 vCPU-minutes."]}}